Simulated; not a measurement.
{"formula": "Sr6NiZn", "space_group": "Amm2", "property": "Bader charges", "method": {"name": "r²SCAN, with Bader's analysis of the density", "program": "our DFT code", "known_error": "In our tests on over 100 crystals, our DFT code's and VASP's mean charges of an element differed by 0.01 e in the median, and by about 0.3 e at most, in perchlorates, where our DFT code's match a calculation with all the electrons."}, "notes": ["Sites are numbered by element in the order of the structure's list, and are given only where an element's atoms differ by 0.05 e or more.", "A Bader charge is not an oxidation state: in a salt it's usually smaller, and in an alloy it also counts how the atoms share the space.", "Our own script averages the atoms' charges, and gives any maximum of the density on a bond between two like atoms of a non-metal or metalloid to those atoms."], "caution": "Some of these results are doubtful; see the notes after them.", "values": {"mean_charges_e": null}, "structure": {"cell": {"a": 4.259, "b": 11.62, "c": 14.557}, "sites": [["Sr", "2a", 0, 0, 0], ["Sr", "2b", 0.5, 0, 0.2443], ["Sr", "4d", 0, 0.1835, 0.7498], ["Sr", "4e", 0.5, 0.1718, 0.5023], ["Ni", "2a", 0, 0, 0.6017], ["Zn", "2b", 0.5, 0, 0.6724]], "relaxed_in": "r²SCAN", "starting_structure": "a calculated one from the Alexandria database"}, "ground_state": {"method": "r²SCAN", "program": "our DFT code", "energy_above_hull_meV_per_atom": 68, "magnetic_order": "ferromagnetic", "kind_of_order_is_decided_in_this_method": false}, "notes_on_the_results": {"notes": ["A run for this analysis departs from the ground state's: a moment differs by 0.29 μB. So one of the two isn't converged, or they are in different states. For that reason its figures, which follow, don't count as the crystal's values.", "Bader charges, in e, as each element's mean: Sr +0.42, Ni −1.49 and Zn −1.05.", "Where an element's atoms differ, their charges by site are: Sr1 −0.43, Sr2 −0.63, Sr3 +0.87 and Sr4 +0.93.", "The atoms' regions have mean volumes, in Å³, of: Sr 48.0, Ni 36.7 and Zn 35.8.", "The remaining notes are on the crystal's structure and ground state.", "The magnetic order is undecided, since no order with opposed spins was tried. DFT often gives a metal weak moments that the real one lacks, so this one's may not be real."]}, "run_times": {"this_property": ["Our DFT code, r²SCAN single point with Bader charges, 2 runs (8 atoms, 288 k-points, spin-polarised): 4.1 to 5.8 min each on 16 vCPUs (AMD EPYC)."]}}